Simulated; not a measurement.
{"formula": "SrZnAl2", "space_group": "Cmcm", "property": "relaxed structure and formation energy", "method": {"name": "r²SCAN", "program": "dft", "known_error": "On alloys and other crystals with few anions or none in our tests, it missed measured formation enthalpies by 0.05 eV per atom and volumes by 1.5% on average. Its competing phases and elements may have used any of our builds. Put on one zero, their energies agreed within 0.13 meV per atom in nine of ten, but about one magnetic run in fifty ended in another state."}, "notes": ["A learned potential took the relaxation's first steps, and DFT finished it. No distortion of lower symmetry was looked for, except any that an order of spins or orbitals brings, so the crystal may be unstable against one.", "The hull is built from a list of measured and predicted phases of these elements, in the same method. Most of those were relaxed by a learned potential and then loosely by DFT, which in a few left the potential's cell as it was.", "The states at the Fermi level are averaged over about 0.1 eV.", "The formation energy is relative to fcc Sr (ferromagnetic in r²SCAN, unlike the real metal; the moments lower that metal by about 8 meV per Sr atom), hcp Zn and fcc Al.", "Our list of phases has no other structure of this formula, so none was compared."], "values": {"formation_energy_eV_per_atom": -0.255, "energy_above_hull_meV_per_atom": 63, "cohesive_energy_eV_per_atom": 2.87, "band_gap_eV": 0.0, "states_at_fermi_level_per_eV_per_atom": 0.3, "unenhanced_sommerfeld_coefficient_mJ_per_K2_per_mol_of_atoms": 0.7, "density_g_per_cm3": 3.78, "volume_Å3_per_atom": 22.75, "magnetic_order": "none", "dimensions_of_bonding": 3, "is_polar": false, "nearest_neighbours_Å": {"Zn–Al": 2.58, "Sr–Zn": 3.34}, "neighbours": {"Sr": "3 Zn (1 at 3.34 and 2 at 3.37 Å), 10 Al (4 at 3.42, 4 at 3.62 and 2 at 3.63 Å) and 4 Sr (2 at 3.83 and 2 at 4.16 Å)", "Zn": "6 Al (2 at 2.58 and 4 at 2.59 Å) and 3 Sr (1 at 3.34 and 2 at 3.37 Å)", "Al": "3 Zn (1 at 2.58 and 2 at 2.59 Å), 3 Al (1 at 2.72 and 2 at 2.97 Å) and 5 Sr (2 at 3.42, 2 at 3.62 and 1 at 3.63 Å)"}, "lowest_mixture_of_other_formulas": [{"formula": "SrZn2Al2", "space_group": "I4/mmm", "share_of_atoms": 0.625, "formation_energy_eV_per_atom": -0.329, "structure_is_by_analogy": true}, {"formula": "SrAl2", "space_group": "Imma", "share_of_atoms": 0.375, "formation_energy_eV_per_atom": -0.3, "structure_is_from": "the Materials Project"}], "energy_above_that_mixture_meV_per_atom": 63}, "structure": {"cell": {"a": 4.164, "b": 11.985, "c": 7.293}, "sites": [["Sr", "4c", 0, 0.0491, 0.25], ["Zn", "4c", 0, 0.7702, 0.25], ["Al", "8f", 0, 0.3296, 0.0634]], "relaxed_in": "r²SCAN", "before_relaxation": {"source": "a calculated one from the Alexandria database", "space_group": "Cmcm", "cell": {"a": 4.18, "b": 11.937, "c": 7.38}, "sites": [["Sr", "4c", 0, 0.0492, 0.25], ["Zn", "4c", 0, 0.7698, 0.25], ["Al", "8f", 0, 0.3325, 0.0624]]}}, "notes_on_the_results": {"notes": ["No moments survive from a start with parallel spins.", "Its electrons could fill whole bands, but these overlap the next by at least 1.87 eV."]}, "run_times": {"relaxation_and_ground_state": ["The learned potential PET-MAD, first guess at the structure, which DFT may not use (8 atoms): 10 s on 4 vCPUs (Intel Xeon).", "r²SCAN single point, 4 runs (8 atoms): from 8 s (48 k-points, spin-polarised) to 14 s (480 k-points) on 4 vCPUs (AMD EPYC), summing to 42 s.", "r²SCAN relaxation, 2 runs (8 atoms, 5 steps): 8 s (240 k-points) and 11 s (480 k-points) on 16 vCPUs (AMD EPYC).", "r²SCAN single point with band energies (8 atoms, 240 k-points, bands at 204 k-points): 9 s on 16 vCPUs (AMD EPYC).", "Together these used 11 vCPU-minutes."]}}